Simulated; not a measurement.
{"material": "NiAl(110) on CoSi₂(110) (fluorite structure)", "family": "metal films on silicides and a germanide", "design": {"metal": "NiAl(110)", "substrate": "CoSi2(110)"}, "interface": "NiAl(110) on CoSi₂(110) (fluorite structure)", "metal_structure": "caesium chloride", "model": "A clean film on a clean face, at 0 K. It is strained to a common cell with at least six of its atoms to a layer, and never to a smaller one or a multiple of that, even where the two lattices match, so it usually meets the face at many different sites. The work of adhesion is the work to part them, or twice the metal's surface energy if that is less. The contact angle follows from it by the Young–Dupré equation.", "method": "r²SCAN+rVV10 with PAW at 450 eV, in the DFT code. The learned potential PET-MAD searched for the face's reconstruction and the film's placing, and DFT relaxed the lowest that it found, with the ceramic's lower half held and the film's outer layers rigid. There is no dipole correction. The metal's surface energy is for the film's own strain, by r²SCAN+rVV10, with its own PAW datasets and a smooth cutoff centred on 480 eV. The crystal was strained in the plane as the film is, and its planes' spacing was relaxed. A slab of eight such planes, with one cell in the plane and so no room to reconstruct, was relaxed, and counted from that crystal. With no strain that method gives 2.00 J/m², against 2.00 at 450 eV in the DFT code. Each material's crystal, the ceramic's surface energy and an insulator's band edges were calculated once beforehand, and aren't among this design's timed runs. The crystals and edges are from the DFT code, and a surface energy whose method isn't given above is from the DFT code.", "check_against_measurements": {"summary": "No measurement of wetting was found for these crystals, so the values are unchecked. On insulating oxides and halides, the same method's changes were 0.73 J/m² off, against 0.84 for predicting none.", "properties": {}}, "warnings": ["The film is perfectly ordered, and none of its elements is let gather at a face. Its contact angle is only formal."], "caution": "Some of these results are doubtful; see the notes after them.", "work_of_adhesion_J_per_m2": 3.12, "work_to_part_J_per_m2": 3.12, "work_to_part_before_sides_relax_J_per_m2": 3.7, "work_to_part_by_PET_MAD_J_per_m2": 2.47, "given_back_as_sides_relax_J_per_m2": {"film": 0.42, "ceramic": 0.16}, "contact_angle_degrees": 49, "metal_surface_energy_J_per_m2": 1.88, "ceramic_surface_energy_mean_of_both_faces_J_per_m2": 2.19, "first_layer_above_highest_ceramic_atom_angstrom": 1.99, "first_layer_to_nearest_ceramic_atom": {"Al–Si": {"least_angstrom": 2.48, "mean_angstrom": 2.63, "film_atoms": 11, "film_atoms_near_the_least": 9, "near_means_within_angstrom": 0.35}, "Al–Co": {"least_angstrom": 2.31, "mean_angstrom": 2.74, "film_atoms": 11, "film_atoms_near_the_least": 8, "near_means_within_angstrom": 0.35}, "Ni–Si": {"least_angstrom": 2.26, "mean_angstrom": 2.41, "film_atoms": 11, "film_atoms_near_the_least": 9, "near_means_within_angstrom": 0.35}, "Ni–Co": {"least_angstrom": 2.45, "mean_angstrom": 2.77, "film_atoms": 11, "film_atoms_near_the_least": 5, "near_means_within_angstrom": 0.35}}, "in_the_top_angstrom_of_a_cell_of_the_bare_face": "1 Co and 2 Si", "area_angstrom2": 119.5, "film_principal_strains": [-0.0299, -0.0299], "angle_as_laid_between_film_shortest_in_plane_bond_and_face_shortest_repeat_degrees": 44.7, "k_mesh": [3, 2, 1], "crystals": ["CoSi₂ is indexed in Fm-3m, with a = 5.308 Å, as DFT relaxed it. It started from the Crystallography Open Database's entry 1008148, which PET-MAD relaxed first.", "NiAl is indexed in Pm-3m, with a = 2.857 Å, as DFT relaxed it. It started from the Crystallography Open Database's entry 9008802, which PET-MAD relaxed first."], "structure_relaxed_by_PET_MAD": {"cell_angstrom": [[7.506, 5.308, 0.0], [-7.506, 10.615, 0.0], [0.0, 0.0, 26.795]], "elements": ["Si", "Si", "Si", "Si", "Si", "Si", "Si", "Si", "Si", "Si", "Si", "Si", "Co", "Co", "Co", "Co", "Co", "Co", "Si", "Si", "Si", "Si", "Si", "Si", "Si", "Si", "Si", "Si", "Si", "Si", "Co", "Co", "Co", "Co", "Co", "Co", "Si", "Si", "Si", "Si", "Si", "Si", "Si", "Si", "Si", "Si", "Si", "Si", "Co", "Co", "Co", "Co", "Co", "Co", "Si", "Si", "Si", "Si", "Si", "Si", "Si", "Si", "Si", "Si", "Si", "Si", "Co", "Co", "Co", "Co", "Co", "Co", "Si", "Si", "Si", "Si", "Si", "Si", "Si", "Si", "Si", "Si", "Si", "Si", "Co", "Co", "Co", "Co", "Co", "Co", "Al", "Al", "Al", "Al", "Al", "Al", "Al", "Al", "Al", "Al", "Al", "Ni", "Ni", "Ni", "Ni", "Ni", "Ni", "Ni", "Ni", "Ni", "Ni", "Ni", "Al", "Al", "Al", "Al", "Al", "Al", "Al", "Al", "Al", "Al", "Al", "Ni", "Ni", "Ni", "Ni", "Ni", "Ni", "Ni", "Ni", "Ni", "Ni", "Ni", "Al", "Al", "Al", "Al", "Al", "Al", "Al", "Al", "Al", "Al", "Al", "Ni", "Ni", "Ni", "Ni", "Ni", "Ni", "Ni", "Ni", "Ni", "Ni", "Ni", "Al", "Al", "Al", "Al", "Al", "Al", "Al", "Al", "Al", "Al", "Al", "Ni", "Ni", "Ni", "Ni", "Ni", "Ni", "Ni", "Ni", "Ni", "Ni", "Ni"], "positions_angstrom": [[-1.87, 9.302, 5.572], [5.636, 3.995, 5.572], [1.883, 3.995, 5.572], [1.883, 9.302, 5.572], [-5.623, 9.302, 5.572], [-1.87, 3.995, 5.572], [-1.87, 6.629, 5.571], [-1.87, 11.936, 5.571], [-5.623, 11.936, 5.571], [1.883, 6.629, 5.571], [1.883, 11.936, 5.571], [5.636, 6.629, 5.571], [-3.746, 5.311, 5.5], [-3.746, 10.619, 5.5], [-7.499, 10.619, 5.5], [0.007, 5.311, 5.5], [0.007, 10.619, 5.5], [3.76, 5.311, 5.5], [-3.749, 6.624, 7.375], [-3.749, 11.932, 7.375], [0.004, 1.316, 7.375], [0.004, 6.624, 7.375], [0.004, 11.932, 7.375], [3.757, 6.624, 7.375], [-3.749, 9.303, 7.374], [3.757, 3.996, 7.374], [0.004, 3.996, 7.374], [0.004, 9.303, 7.374], [0.004, 14.611, 7.374], [3.757, 9.303, 7.374], [-1.873, 7.964, 7.408], [-1.873, 13.272, 7.408], [1.88, 2.656, 7.408], [1.88, 7.964, 7.408], [-5.626, 7.964, 7.408], [-1.873, 2.656, 7.408], [-1.876, 9.288, 9.267], [5.63, 3.981, 9.267], [1.877, 3.981, 9.267], [1.877, 9.288, 9.267], [-5.63, 9.288, 9.267], [-1.876, 3.981, 9.267], [-1.876, 6.635, 9.267], [-1.876, 11.942, 9.267], [1.877, 1.327, 9.267], [1.877, 6.635, 9.267], [1.877, 11.942, 9.267], [5.63, 6.635, 9.267], [-3.753, 5.308, 9.267], [-3.753, 10.616, 9.267], [0.0, 0.0, 9.267], [-0.0, 5.308, 9.267], [-0.0, 10.616, 9.267], [3.753, 5.308, 9.267], [-3.805, 6.548, 11.216], [-3.714, 11.964, 11.131], [0.05, 1.372, 11.113], [-0.058, 6.595, 11.179], [0.041, 11.922, 11.169], [3.741, 6.617, 11.126], [-3.787, 9.31, 11.17], [3.814, 4.017, 11.174], [0.015, 3.992, 11.122], [-0.032, 9.266, 11.129], [0.061, 14.682, 11.215], [3.704, 9.24, 11.113], [-1.942, 7.895, 11.204], [-1.808, 13.333, 11.201], [1.926, 2.708, 11.141], [1.828, 7.903, 11.144], [-5.627, 7.961, 11.322], [-1.878, 2.652, 11.028], [-1.884, 9.328, 12.861], [5.819, 4.034, 13.097], [1.886, 4.05, 12.97], [1.74, 9.143, 12.971], [-5.668, 9.439, 13.116], [-1.89, 3.886, 12.826], [-2.052, 6.578, 13.096], [-1.858, 11.902, 12.861], [-5.479, 12.09, 12.972], [1.868, 6.561, 12.972], [1.926, 11.792, 13.109], [5.646, 6.723, 12.828], [-3.802, 5.006, 13.128], [-3.697, 10.665, 13.084], [-7.448, 10.916, 13.128], [-0.104, 5.258, 13.069], [-0.046, 10.562, 13.083], [3.86, 5.344, 13.067], [-1.542, 16.605, 15.192], [5.325, 9.928, 15.186], [2.707, 9.436, 15.264], [1.89, 13.266, 15.263], [1.071, 17.095, 15.262], [0.541, 20.958, 15.28], [4.603, 13.791, 15.118], [3.884, 17.558, 15.022], [-4.27, 16.184, 15.283], [7.401, 14.281, 15.016], [-0.825, 12.738, 15.113], [-2.586, 14.45, 15.191], [-3.163, 18.321, 14.573], [1.578, 7.318, 15.108], [0.964, 11.152, 15.251], [0.15, 14.855, 15.158], [-0.572, 18.819, 14.551], [3.629, 11.675, 15.162], [2.815, 15.38, 15.254], [2.203, 19.212, 15.101], [6.369, 12.084, 15.187], [5.64, 15.918, 14.934], [-1.197, 14.685, 17.224], [-1.861, 18.573, 17.074], [-4.554, 18.103, 17.19], [2.259, 11.348, 17.254], [1.522, 15.181, 17.255], [0.832, 19.043, 17.192], [4.98, 11.844, 17.223], [4.288, 15.682, 17.177], [3.571, 19.512, 17.219], [7.717, 12.326, 17.219], [-0.508, 10.848, 17.176], [-2.865, 16.382, 17.266], [3.984, 9.662, 17.293], [1.234, 9.178, 17.176], [0.494, 13.016, 17.219], [-0.199, 16.868, 17.298], [-0.857, 20.765, 17.267], [3.288, 13.513, 17.219], [2.548, 17.352, 17.176], [1.89, 21.228, 17.24], [6.017, 14.002, 17.159], [-2.234, 12.528, 17.162], [-1.52, 16.643, 19.275], [5.303, 9.888, 19.275], [2.574, 9.406, 19.275], [1.892, 13.266, 19.275], [1.209, 17.126, 19.275], [0.527, 20.986, 19.275], [4.621, 13.748, 19.275], [3.939, 17.608, 19.275], [-4.25, 16.161, 19.275], [7.351, 14.231, 19.275], [-0.838, 12.783, 19.275], [-2.544, 14.472, 19.275], [-3.226, 18.332, 19.275], [1.55, 7.234, 19.275], [0.868, 11.094, 19.275], [0.186, 14.954, 19.275], [-0.497, 18.815, 19.275], [3.598, 11.577, 19.275], [2.915, 15.437, 19.275], [2.233, 19.297, 19.275], [6.327, 12.059, 19.275], [5.645, 15.92, 19.275], [-1.179, 14.713, 21.296], [-1.862, 18.573, 21.296], [-4.591, 18.091, 21.296], [2.233, 11.336, 21.296], [1.55, 15.196, 21.296], [0.868, 19.056, 21.296], [4.962, 11.818, 21.296], [4.28, 15.678, 21.296], [3.597, 19.538, 21.296], [7.692, 12.301, 21.296], [-0.497, 10.853, 21.296], [-2.885, 16.402, 21.296], [3.939, 9.647, 21.296], [1.209, 9.164, 21.296], [0.527, 13.024, 21.296], [-0.156, 16.885, 21.296], [-0.838, 20.745, 21.296], [3.256, 13.507, 21.296], [2.574, 17.367, 21.296], [1.892, 21.227, 21.296], [5.986, 13.989, 21.296], [-2.203, 12.542, 21.296]]}, "structure_relaxed_by_DFT": {"cell_angstrom": [[7.506, 5.308, 0.0], [-7.506, 10.615, 0.0], [0.0, 0.0, 26.795]], "elements": ["Si", "Si", "Si", "Si", "Si", "Si", "Si", "Si", "Si", "Si", "Si", "Si", "Co", "Co", "Co", "Co", "Co", "Co", "Si", "Si", "Si", "Si", "Si", "Si", "Si", "Si", "Si", "Si", "Si", "Si", "Co", "Co", "Co", "Co", "Co", "Co", "Si", "Si", "Si", "Si", "Si", "Si", "Si", "Si", "Si", "Si", "Si", "Si", "Co", "Co", "Co", "Co", "Co", "Co", "Si", "Si", "Si", "Si", "Si", "Si", "Si", "Si", "Si", "Si", "Si", "Si", "Co", "Co", "Co", "Co", "Co", "Co", "Si", "Si", "Si", "Si", "Si", "Si", "Si", "Si", "Si", "Si", "Si", "Si", "Co", "Co", "Co", "Co", "Co", "Co", "Al", "Al", "Al", "Al", "Al", "Al", "Al", "Al", "Al", "Al", "Al", "Ni", "Ni", "Ni", "Ni", "Ni", "Ni", "Ni", "Ni", "Ni", "Ni", "Ni", "Al", "Al", "Al", "Al", "Al", "Al", "Al", "Al", "Al", "Al", "Al", "Ni", "Ni", "Ni", "Ni", "Ni", "Ni", "Ni", "Ni", "Ni", "Ni", "Ni", "Al", "Al", "Al", "Al", "Al", "Al", "Al", "Al", "Al", "Al", "Al", "Ni", "Ni", "Ni", "Ni", "Ni", "Ni", "Ni", "Ni", "Ni", "Ni", "Ni", "Al", "Al", "Al", "Al", "Al", "Al", "Al", "Al", "Al", "Al", "Al", "Ni", "Ni", "Ni", "Ni", "Ni", "Ni", "Ni", "Ni", "Ni", "Ni", "Ni"], "positions_angstrom": [[-1.87, 9.302, 5.572], [5.636, 3.995, 5.572], [1.883, 3.995, 5.572], [1.883, 9.302, 5.572], [-5.623, 9.302, 5.572], [-1.87, 3.995, 5.572], [-1.87, 6.629, 5.571], [-1.87, 11.936, 5.571], [-5.623, 11.936, 5.571], [1.883, 6.629, 5.571], [1.883, 11.936, 5.571], [5.636, 6.629, 5.571], [-3.746, 5.311, 5.5], [-3.746, 10.619, 5.5], [-7.499, 10.619, 5.5], [0.007, 5.311, 5.5], [0.007, 10.619, 5.5], [3.76, 5.311, 5.5], [-3.749, 6.624, 7.375], [-3.749, 11.932, 7.375], [0.004, 1.316, 7.375], [0.004, 6.624, 7.375], [0.004, 11.932, 7.375], [3.757, 6.624, 7.375], [-3.749, 9.303, 7.374], [3.757, 3.996, 7.374], [0.004, 3.996, 7.374], [0.004, 9.303, 7.374], [0.004, 14.611, 7.374], [3.757, 9.303, 7.374], [-1.873, 7.964, 7.408], [-1.873, 13.272, 7.408], [1.88, 2.656, 7.408], [1.88, 7.964, 7.408], [-5.626, 7.964, 7.408], [-1.873, 2.656, 7.408], [-1.876, 9.288, 9.267], [5.63, 3.981, 9.267], [1.877, 3.981, 9.267], [1.877, 9.288, 9.267], [-5.63, 9.288, 9.267], [-1.876, 3.981, 9.267], [-1.876, 6.635, 9.267], [-1.876, 11.942, 9.267], [1.877, 1.327, 9.267], [1.877, 6.635, 9.267], [1.877, 11.942, 9.267], [5.63, 6.635, 9.267], [-3.753, 5.308, 9.267], [-3.753, 10.616, 9.267], [0.0, 0.0, 9.267], [0.0, 5.308, 9.267], [0.0, 10.616, 9.267], [3.753, 5.308, 9.267], [-3.807, 6.529, 11.215], [-3.712, 11.958, 11.12], [0.049, 1.374, 11.097], [-0.068, 6.594, 11.16], [0.04, 11.902, 11.155], [3.738, 6.616, 11.117], [-3.788, 9.329, 11.154], [3.823, 4.02, 11.157], [0.015, 3.998, 11.116], [-0.037, 9.272, 11.121], [0.06, 14.7, 11.216], [3.706, 9.24, 11.096], [-1.953, 7.903, 11.19], [-1.795, 13.327, 11.188], [1.928, 2.714, 11.14], [1.827, 7.9, 11.141], [-5.627, 7.961, 11.316], [-1.876, 2.652, 11.035], [-1.888, 9.316, 12.866], [5.808, 4.057, 13.068], [1.885, 4.066, 12.957], [1.734, 9.127, 12.98], [-5.669, 9.442, 13.091], [-1.88, 3.889, 12.832], [-2.051, 6.559, 13.073], [-1.857, 11.916, 12.866], [-5.48, 12.102, 12.976], [1.867, 6.546, 12.958], [1.924, 11.787, 13.087], [5.638, 6.718, 12.831], [-3.81, 5.004, 13.103], [-3.694, 10.671, 13.054], [-7.442, 10.917, 13.104], [-0.106, 5.274, 13.049], [-0.052, 10.561, 13.057], [3.859, 5.336, 13.046], [-1.546, 16.579, 15.179], [5.326, 9.954, 15.179], [2.721, 9.44, 15.246], [1.889, 13.266, 15.228], [1.057, 17.091, 15.246], [0.54, 20.967, 15.261], [4.6, 13.796, 15.109], [3.879, 17.547, 15.017], [-4.269, 16.184, 15.263], [7.398, 14.297, 15.018], [-0.822, 12.733, 15.104], [-2.589, 14.43, 15.166], [-3.143, 18.329, 14.6], [1.577, 7.336, 15.056], [0.979, 11.143, 15.217], [0.152, 14.85, 15.137], [-0.581, 18.821, 14.597], [3.626, 11.682, 15.138], [2.803, 15.389, 15.22], [2.197, 19.2, 15.053], [6.367, 12.103, 15.167], [5.635, 15.919, 14.931], [-1.201, 14.677, 17.188], [-1.863, 18.574, 17.011], [-4.552, 18.106, 17.152], [2.257, 11.35, 17.226], [1.521, 15.181, 17.226], [0.824, 19.041, 17.15], [4.98, 11.855, 17.189], [4.287, 15.683, 17.15], [3.561, 19.508, 17.185], [7.723, 12.332, 17.186], [-0.509, 10.85, 17.148], [-2.875, 16.369, 17.255], [3.988, 9.673, 17.271], [1.234, 9.182, 17.154], [0.497, 13.018, 17.194], [-0.208, 16.858, 17.273], [-0.852, 20.779, 17.256], [3.281, 13.514, 17.195], [2.544, 17.35, 17.154], [1.889, 21.228, 17.219], [6.017, 14.001, 17.124], [-2.238, 12.531, 17.122], [-1.522, 16.644, 19.248], [5.302, 9.888, 19.248], [2.572, 9.406, 19.248], [1.89, 13.266, 19.248], [1.207, 17.126, 19.248], [0.525, 20.986, 19.248], [4.619, 13.748, 19.248], [3.937, 17.608, 19.248], [-4.252, 16.161, 19.248], [7.349, 14.231, 19.248], [-0.84, 12.783, 19.248], [-2.546, 14.472, 19.248], [-3.228, 18.332, 19.248], [1.549, 7.234, 19.248], [0.866, 11.094, 19.248], [0.184, 14.955, 19.248], [-0.499, 18.815, 19.248], [3.596, 11.577, 19.248], [2.913, 15.437, 19.248], [2.231, 19.297, 19.248], [6.325, 12.06, 19.248], [5.643, 15.92, 19.248], [-1.181, 14.713, 21.268], [-1.863, 18.574, 21.268], [-4.593, 18.091, 21.268], [2.231, 11.336, 21.268], [1.549, 15.196, 21.268], [0.866, 19.056, 21.268], [4.96, 11.818, 21.268], [4.278, 15.678, 21.268], [3.596, 19.539, 21.268], [7.69, 12.301, 21.268], [-0.499, 10.853, 21.268], [-2.887, 16.402, 21.268], [3.937, 9.647, 21.268], [1.207, 9.164, 21.268], [0.525, 13.025, 21.268], [-0.157, 16.885, 21.268], [-0.84, 20.745, 21.268], [3.255, 13.507, 21.268], [2.572, 17.367, 21.268], [1.89, 21.228, 21.268], [5.984, 13.99, 21.268], [-2.205, 12.542, 21.268]]}, "notes_on_the_results": {"warnings": ["To fit the cell, the film's area is reduced by over 5%. The metal's surface energy is that strained film's. The comparison with measurements used unstrained ones, so it doesn't test this one.", "The work to part, the contact angle and any cap on the work of adhesion are the strained film's too. A thick film or a drop would shed the strain, and its values would need a less strained cell."]}, "run_times": ["search of a film's placings with PET-MAD (178 atoms): 235 s on 16 vCPUs (AMD EPYC).", "r²SCAN+rVV10 relaxation of a slab, 5 runs (88 to 178 atoms): 41 to 435 s each on 16 vCPUs (AMD EPYC, Intel Xeon).", "r²SCAN+rVV10 relaxation of a metal's crystal and slab, 2 runs (16 atoms): 19 to 37 s each on 16 vCPUs (AMD EPYC, Intel Xeon)."]}